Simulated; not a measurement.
{"formula": "Si3N4", "space_group": "P6_3/m", "property": "point defect", "of": {"defect": "Cd on Si's site"}, "method": {"name": "r²SCAN supercell at one k-point, searched from several starting structures in PBEsol, corrected for its size, and set against HSE06's band edges, with the energies of the states that are stable or nearly so from a larger supercell of 168 atoms", "program": "VASP 6.6.1, with our DFT code for the band edges and the permittivity, and pydefect 0.10.1 for the correction", "known_error": "This sort of defect wasn't checked systematically, but donors' levels deeper than 0.1 eV were 0.4 eV from measured ones on average, and anion vacancies' 0.6 eV; formation energies were 0.5 eV off for Schottky and Frenkel pairs, nearly all in halides, and a like calculation of neutral oxygen vacancies was 0.8 eV off; those tests had no larger supercell."}, "notes": ["The remaining notes are on the crystal's structure and ground state.", "The gap in r²SCAN is typically 20 to 30% too narrow, by our tests."], "caution": "Some of these results are doubtful; see the notes after them.", "values": {"host_band_gap_eV": 5.77, "stable_charges": null, "transition_levels": [{"charges": "0/-1", "above_valence_band_eV": null, "below_conduction_band_eV": null}, {"charges": "-1/-2", "above_valence_band_eV": 1.67, "below_conduction_band_eV": 4.1}], "formation_energy_with_fermi_level_at_valence_band_top_eV": {"0": null, "-1": 8.29, "-2": 9.96}, "formation_energy_with_fermi_level_in_mid_gap_eV": 4.19, "growth_for_these_energies": {"favours_the_defect": "most", "chemical_potentials_from_elements_at_0_K_eV": {"Cd": 0.0, "Si": -1.62}, "in_equilibrium_with": ["elemental Cd", "N₂ gas at 1000 K and 1 bar"]}, "unpaired_electrons": {"0": 2, "-1": 1, "-2": 0}}, "structure": {"cell": {"a": 7.606, "c": 2.906}, "sites": [["Si", "6h", 0.1755, 0.4061, 0.25], ["N", "2c", "1/3", "2/3", 0.25], ["N", "6h", 0.3303, 0.2991, 0.25]], "relaxed_in": "r²SCAN", "starting_structure": "a measured one from the Crystallography Open Database"}, "ground_state": {"method": "r²SCAN", "program": "our DFT code", "energy_above_hull_meV_per_atom": 0, "magnetic_order": "none"}, "notes_on_the_results": {"notes": ["Charges from +2 to −2 were calculated, in a supercell of 84 atoms whose images lie 9.6 Å apart. There, at one mean-value k-point, away from Γ, VASP relaxed 32 defect structures with PBEsol, and then, with r²SCAN, the best at each charge that the defect held. A relaxation stops, often at its first step in the second functional, once it is predicted to gain under 4 meV more in the first or 8 meV in the second, and that gain is counted. One that runs out of steps may have up to 50 meV left. The size correction (after Kumagai and Oba) uses a static permittivity of 7.7.", "Aligned by the mean electrostatic potential, HSE06's valence-band top lies 0.68 eV below r²SCAN's, and its conduction-band bottom 0.11 eV above r²SCAN's, whose gap is 4.98 eV with the supercell's settings. Unless it is said below, a deep level stays put while those edges move, so its depth changes by that edge's shift.", "With r²SCAN, VASP also relaxed the states that are stable or nearly so in a larger supercell, of 168 atoms whose images lie 13.2 Å apart, and corrected them likewise. That changed their energies by −0.05 eV at +1, −0.06 eV at 0, −0.02 eV at −1 and −0.04 eV at −2. The results include those changes, while the structures, the relaxation that follows a capture and any other state's energy are the first cell's. Counting from the valence-band top, the first cell alone gave (0/−1) at 1.01 eV; (−1/−2) at 1.68 eV. Not all of that is settled.", "It isn't known whether the defect can turn positive.", "At a charge of −2, it has 4 N at 2.07 to 2.11 Å, where Si had 4 N at 1.73 Å. At a charge of −1, with one unpaired electron and 63% of the atoms' spin on one N, it has 4 N at 2.05 to 2.14 Å, where Si had 4 N at 1.73 Å. At a charge of 0, with two unpaired electrons and 51% of the atoms' spin on two N, it has 4 N at 2.04 to 2.13 Å, where Si had 4 N at 1.73 Å.", "No figures are given for its capture of an electron at a charge of −1, since this study doesn't settle them.", "This method gives each carrier all of its band edge's move from r²SCAN to HSE06, or none of it, though a carrier may really take a part. Carriers that several atoms near the defect share, or that spread widely only in the larger supercell, are given none, which may leave the calculated state too low at a charge of +1, 0 and −1. So the energy at a charge of +1 or 0 turns on that, and isn't settled. That leaves the list of stable charges and the level (0/−1) unsettled.", "These numbers aren't settled, and are only for information. The charges that came out stable are 0, −1 and −2. With the Fermi level at the valence-band top, the formation energy came out at 7.36 eV at a charge of +1 and 7.25 eV at 0. Counted from the valence-band top, the runs put the level (0/−1) at 1.05 eV.", "With the Fermi level at the valence-band top, the formation energy is 8.65 eV at a charge of +2. By these runs that charge is never stable, and in a larger cell the defect may not keep it.", "N₂ is taken as no richer than at 1000 K and 1 bar, and all else is at 0 K. With the Fermi level less than 0.79 eV below the conduction-band bottom its energy is below zero, so it would form until it had pushed the Fermi level back. The supercell's shape and volume were held, and the strain around this Cd reaches its images, so the formation energies may be too high or too low.", "No charge more negative than −2 was calculated, so any level at which this Cd takes electrons into its own s shell is missing. Each charge's spin was chosen at a k-point that splits degenerate levels, and in PBEsol unless another came close there, so a higher one may be the true one. Only the nearest neighbours are listed, so longer bonds may be left out. HSE06 often makes so wide a gap too narrow, by a few tenths of an eV or, in the widest, by over 2 eV, so levels may lie further from one edge or both than is given, and one just inside the true gap may be missed. The edges' error also passes into the formation energies of charged states, and of those with a shallow or localised carrier.", "The functionals HSE06 and DD-RSH-CAM agree that this defect can turn negative (an acceptor level), but not on whether it can also turn positive (a donor level): in HSE06 it is stable at a charge of 0, −1 and −2; in DD-RSH-CAM at +1, 0, −1 and −2. A level counts here however deep it is, and needn't dope the crystal. Further charges may be stable in each. The defect has no settled list of charges in r²SCAN. Of the levels that can be compared, (0/−1) differs most: HSE06 and DD-RSH-CAM put it 14% and 22% of the way up their gaps, and differ by 8% of the gap. Levels that aren't settled in r²SCAN are left out of this comparison, and the functionals may differ more on those. These results aren't independent: each hybrid starts from r²SCAN's structures and spins and tries no other charge, and r²SCAN takes HSE06's band edges."]}, "run_times": {"this_property": ["Our DFT code, r²SCAN single point (14 atoms, 72 k-points): 5 s on 4 vCPUs (AMD EPYC).", "Our DFT code, HSE06 single point with band energies (14 atoms, 63 k-points, bands at 6 k-points): 34 s on 16 vCPUs (AMD EPYC).", "Our DFT code, r²SCAN single point with band energies (14 atoms, 160 k-points, bands at 4 k-points): 6 s on 4 vCPUs (AMD EPYC).", "Our DFT code, r²SCAN DFPT Γ-point phonons, permittivity and Born charges with their ground state (14 atoms, 72 k-points, further k-points of its own for the field's response): 18 s on 16 vCPUs (AMD EPYC).", "pydefect, finite-size charge corrections, 32 runs: 2 to 4 s each on 4 vCPUs (AMD EPYC), summing to 89 s.", "Its runs, timed or not, include those on the perfect crystal, and any on an element, but not those behind its hull of competing phases."]}}